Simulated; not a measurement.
{"formula": "Yb4Mg4Fe3H22", "space_group": "P-43m", "property": "Bader charges", "method": {"name": "r²SCAN, with Bader's analysis of the density", "program": "our DFT code", "known_error": "In our tests on over 100 crystals, our DFT code's and VASP's mean charges of an element differed by 0.01 e in the median, and by about 0.3 e at most, in perchlorates, where our DFT code's match a calculation with all the electrons."}, "notes": ["Sites are numbered by element in the order of the structure's list, and are given only where an element's atoms differ by 0.05 e or more.", "A Bader charge is not an oxidation state: in a salt it's usually smaller, and in an alloy it also counts how the atoms share the space.", "Our own script averages the atoms' charges, and gives any maximum of the density on a bond between two like atoms of a non-metal or metalloid to those atoms.", "Electrons between the atoms, as in an electride, count as an atom's unless the density has a maximum there.", "The values leave out spin–orbit coupling.", "The remaining notes are on the crystal's structure and ground state.", "r²SCAN binds trivalent Yb too weakly, by about 0.6 eV for each Yb atom beyond its usual error, and divalent YbCl₂ by 0.4, in our tests against measurement."], "caution": "The crystal's structure or ground state is in some doubt; see the notes after the results.", "values": {"mean_charges_e": {"Yb": 1.53, "Mg": 1.68, "Fe": 0.2, "H": -0.61}, "charges_of_unlike_sites_e": {"H1": -0.77, "H2": -0.61, "H3": -0.56}, "mean_basin_volumes_Å3": {"Yb": 15.4, "Mg": 5.4, "Fe": 11.1, "H": 7.6}}, "structure": {"cell": {"a": 6.573}, "sites": [["Yb", "4e", 0.2078, 0.2078, 0.2078], ["Mg", "4e", 0.712, 0.712, 0.712], ["Fe", "3c", 0, 0.5, 0.5], ["H", "4e", 0.8745, 0.8745, 0.8745], ["H", "6g", 0.2382, 0.5, 0.5], ["H", "12h", 0.2597, 0.5, 0]], "relaxed_in": "r²SCAN", "starting_structure": "a calculated one from the Materials Project"}, "ground_state": {"method": "r²SCAN", "program": "our DFT code", "energy_above_hull_meV_per_atom": 0, "magnetic_order": "none"}, "notes_on_the_results": {"notes": ["The remaining notes are on the crystal's structure and ground state.", "r²SCAN puts ytterbium's filled 4f states too high, which often closes a gap. In that functional the crystal's electrons nearly fill whole bands, so the real one may well be a semiconductor.", "Spin–orbit coupling takes the ground state's density of states at the Fermi level from 0.16 to 2.80 per eV per atom. So large a change may come from a sharp peak, and is then unreliable."]}, "run_times": {"this_property": ["Our DFT code, r²SCAN single point with Bader charges (33 atoms, 500 k-points): 23 s on 16 vCPUs (AMD EPYC)."]}}